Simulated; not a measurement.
{"formula": "ScMnNi4", "space_group": "F-43m", "property": "magnetic ground state among collinear orders", "method": {"name": "r²SCAN", "program": "dft", "known_error": "On metals of V to Ni other than oxides and halides in our tests, it told rightly whether a magnet has a net moment or is an antiferromagnet in 82 of 96, made strong magnets' net moments 14% too large on average, and gave moments to 13 of 22 that have no magnetic order. Its competing phases and elements may have used any of our builds. Put on one zero, their energies agreed within 0.13 meV per atom in nine of ten, but about one magnetic run in fifty ended in another state."}, "notes": ["The moments are spins alone, and a site's is that within a sphere whose radius is about 0.4 of its atom's shortest bond.", "Moments that are too large can reverse the polarisation's sign, as they do in iron.", "In our tests r²SCAN made most magnetic metals' net moments too large, a few by over half. A weak moment can be several times too large, and even a large one may not be real."], "caution": "Some of these results are doubtful; see the notes after them.", "structure": {"cell": {"a": 6.727}, "sites": [["Sc", "4a", 0, 0, 0], ["Mn", "4c", 0.25, 0.25, 0.25], ["Ni", "16e", 0.6244, 0.6244, 0.6244]], "relaxed_in": "r²SCAN", "starting_structure": "a calculated one from the Alexandria database"}, "values": {"magnetic_order": "ferromagnetic", "kind_of_order_is_decided_in_this_method": true, "net_moment_μB_per_formula_unit": 5.62, "magnetisation_T": 0.86, "site_moments_μB": {"Sc": -0.11, "Mn": 4.04, "Ni": 0.48}, "spin_polarisation_at_fermi_level_percent": -71, "list_of_orders": [{"order": "parallel spins", "energy_meV_per_magnetic_atom": 0}, {"order": "spins opposed in 1/4 of the Mn–Mn pairs at 4.76 Å and half at 6.73 Å", "energy_meV_per_magnetic_atom": 36}, {"order": "spins opposed in 2/3 of the Mn–Mn pairs at 4.76 Å and none at 6.73 Å", "energy_meV_per_magnetic_atom": 87}, {"order": "spins opposed in half of the Mn–Mn pairs at 4.76 Å and all at 6.73 Å", "energy_meV_per_magnetic_atom": 108}]}, "ground_state": {"method": "r²SCAN", "program": "dft", "energy_above_hull_meV_per_atom": 0}, "notes_on_the_results": {"notes": ["By their coarse meshes of k-points, the list's energies can be several meV off.", "The polarisation is averaged over about 0.1 eV, and is negative since it favours the minority spin.", "This is the lowest state found from six collinear starts. The list's distances and energies, per Mn, are from rougher runs with fewer k-points, on the structure relaxed from parallel spins. With the two compared states relaxed and with the full k-points, the best other state lies 31 meV per Mn higher. The best other state turns over less often than the simplest orders do, as with two layers up and two down, or unevenly, as with one spin in four. Against parallel spins, the lowest of the simplest lies at +92 meV per Mn with the full k-points. The list leaves out further states, from +110 up."]}}